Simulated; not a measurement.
{"property": "formation energy and charge levels of a defect in a 2D semiconductor or insulator", "host": "monolayer PdSe₂ (pentagonal)", "formula": "PdSe2", "defect": "a vacancy on a site of Pd beside a vacancy on a site of Se", "symbol": "v_Pd–v_Se", "series": ["Atoms on a site of Pd, beside a vacancy on a site of Se, in monolayer PdSe₂, with what is put in changing", "Monolayers with a vacancy on the site of a cation beside a vacancy on the site of an anion, with the host changing"], "method": "Plane-wave PAW DFT in our DFT code, on a free-standing monolayer that repeats only in its plane, with no symmetry and no vibrations. r²SCAN+rVV10 made 93 rough relaxations in a cell of 48 sites at one k-point, from different sites, remade bonds, random moves and net spins, and from the lowest neutral shapes among 120 relaxations in a learned potential. The search had no starts from the learned potential PET-MAD. In 3,051 other cases its starts gave a neutral form over 0.1 eV (4% of a typical gap) below the other first starts' in 1.0%, and such a form of another defect in 2.4%. That test covered only neutral states. r²SCAN+rVV10 relaxed the lowest few at each charge in the main cell of 72 sites at Γ, and HSE06, which has no dispersion here, relaxed the lowest few of those, and each charge's shape at the next. r²SCAN+rVV10 also tried HSE06's lowest. rev-vdW-DF2 relaxed only r²SCAN+rVV10's lowest, or failing that HSE06's. Each of these three functionals has its own lattice, which is held. Forces were brought under 0.025 eV/Å. The charges from −2 to +2 were tried. The screened hybrid is a single point on HSE06's structure. It is r²SCAN with a share of exact exchange that follows the sheet's calculated screening, from 7% at short range to 100% at long range. Spin–orbit coupling is only in the values that name it, which are single points with any moment along the normal. Each listed charge's lowest state in the main cell was tested by our DFT code's search for lower electronic states. A charged cell is corrected to a lone defect by our own form of the dielectric-slab correction (after Komsa and others, Phys. Rev. X 4, 031044), with r²SCAN+rVV10's static polarisabilities and the far atoms' potentials. The large cell has 180 sites.", "lab_check_and_known_error": "This kind missed its lab check for levels, sites and ionisation energies, and passed it for the type of doping. The levels were measured by tunnelling in Mo and W dichalcogenides on substrates, while these sheets are free, and are themselves uncertain by 0.1 to 0.35 eV. With spin–orbit shifts added, HSE06's one-electron levels missed 21 measured depths by 0.30 eV on average (14% of the gap, against a mark of 10%), mostly by being shallower, and ordered 87% of clearly different pairs rightly. Its charge transition levels missed 12 by 0.29 eV (15%), the screened hybrid's by 0.27 (14%), and both ordered only 55% rightly. HSE06 had the measured type of doping in 24 of 26 cases, and the site, shape or spin in 10 of 14, some of them measured on thicker crystals, and two hosts' ionisation energies missed by 3% on average. Before doubtful measurements were set aside those were 25 of 29, 10 of 15 and, for three hosts, 6%. No formation energy was checked against a measurement. In r²SCAN+rVV10, and mostly in Mo and W dichalcogenides, a cell about twice as large moved formation energies and levels by 0.02 eV on average (under 1% of the mean energy or gap), though a shallow carrier's can move by 0.2. In that functional VASP repeated 49 formation energies to 0.02 eV on average (0.7% of their mean size), and 99 levels to under 0.01 eV (0.3% of the gap). In 59 cases from across this kind, a search with three times the starts found an HSE06 state that was over 0.1 eV lower (4% of a typical gap) at 10 of 195 charges, by up to 0.85 eV, though at none in a Mo or W dichalcogenide.", "definitions": "A defect counts as named while its guests stay near their sites and no other atom leaves its own by most of a bond. Other defects of the same atoms, such as swaps, weren't searched in full. Charge transition levels are thermodynamic, between the lowest shapes and spins found at each charge, and include the weakly screened energy of charging a sheet in vacuum. Of the band gaps, only the screened hybrid's and G₀W₀'s have that energy too, so a level just beyond another method's edge (a negative depth) can be inside a free sheet's gap. The screened hybrid's depths can be a few tenths of an eV too large, as its gap is mostly wider than G₀W₀'s and lacks spin–orbit coupling. A substrate or a dielectric would narrow the gap, and make donors and acceptors shallower. A carrier spreads over the cell if its mean weight on the outer half of the atoms is over 60% of that on all. A charge that is only such a carrier isn't counted, and a method that doesn't hold a charge has no value for its levels. A defect that is positive at mid-gap acts as a donor, and one that is negative as an acceptor, while a neutral one may still be a deep trap. There two charges are given where a level lies within 0.1 eV, and a neutral defect's spread carrier counts as given up. The screening length is 2π times the in-plane polarisability. One-electron levels are Kohn–Sham eigenvalues above that method's valence band, aligned by the far atoms with no charge correction. They're among the ten bands on either side of the last filled one, less those that spread over the cell. Without spin or spin–orbit coupling each holds two electrons. HSE06's solid reservoirs have r²SCAN+rVV10's cells, which are scaled to its own minimum unless they hold layers, chains or molecules. In a limit that is rich in one of the host's elements, the monolayer sets the other's, and no further compound is considered. A method in which the monolayer is unstable against its elements has no such limits. Heights count from the bent sheet, and nearest atoms are in Å from the defect's middle, with z along the normal. Moments are Hirshfeld's. A small v is a vacancy.", "notes": ["HSE06 suits metals poorly, so its formation energies that rest on metallic Pd are less sure, though the levels don't rest on that. In HSE06, r²SCAN+rVV10 and rev-vdW-DF2 that metal has a cohesion of about 3.0, 4.4 and 4.0 eV an atom.", "v_Pd–v_Se(+1) is counted, in r²SCAN+rVV10 and the runs that start from it, with a net spin of 1 μB and another shape. There: One Se lies 1.18 Å inwards and 0.46 Å sideways from a site of Se, with 1 Se at 2.34 Å and 1 Pd at 2.37 Å. One Se lies 1.46 Å inwards and 0.18 Å sideways from a site of Se, with 1 Se at 2.34 Å and 2 Pd at 2.40 and 2.42 Å. A site of Se is empty, and around it Pd–Se is 2.66 Å, against 3.58 Å in the perfect sheet. A site of Pd is empty, and around it Se–Se is 2.99 Å, against 3.55 Å in the perfect sheet. Of the host's atoms, these have drawn together: Pd–Se from 3.58 to 2.66 Å. The sheet bends by 0.6 Å across the cell.", "v_Pd–v_Se(0) is counted, in r²SCAN+rVV10 and the runs that start from it, with a net spin of 0 μB.", "v_Pd–v_Se(0) has another spin within 0.05 eV in HSE06, so its spin is undecided.", "v_Pd–v_Se(-1) is counted, in r²SCAN+rVV10 and the runs that start from it, with another shape. There: One Se lies 1.11 Å inwards and 0.52 Å sideways from a site of Se, with 1 Se at 2.36 Å and 1 Pd at 2.38 Å. One Se lies 1.53 Å inwards and 0.14 Å sideways from a site of Se, with 1 Se at 2.36 Å and 2 Pd at 2.40 and 2.43 Å. A site of Se is empty, and around it Pd–Se is 2.69 Å, against 3.58 Å in the perfect sheet. A site of Pd is empty, and around it Se–Se is 3.32 Å, against 3.55 Å in the perfect sheet. Of the host's atoms, these have drawn together: Pd–Se from 3.58 to 2.69 Å. The sheet bends by 0.5 Å across the cell.", "In HSE06 the level to the charge +2 lies well inside the valence band, and isn't listed."], "host_values": {"lattice_constants_Å": {"HSE06": [5.681, 5.846], "r²SCAN+rVV10": [5.642, 5.846], "rev-vdW-DF2": [5.678, 5.882]}, "bonds_in_HSE06_Å": {"Se–Se": [2.37], "Pd–Se": [2.43, 2.44]}, "band_gap_eV": {"HSE06": 2.21, "screened hybrid": 2.8, "r²SCAN+rVV10": 1.61, "rev-vdW-DF2": 1.39, "r²SCAN+rVV10 with spin–orbit coupling": 1.6, "G₀W₀ from r²SCAN, on HSE06's structure": 2.54}, "valence_band_from_the_vacuum_eV": {"HSE06": -5.97, "screened hybrid": -6.3, "r²SCAN+rVV10": -5.61, "rev-vdW-DF2": -5.6, "r²SCAN+rVV10 with spin–orbit coupling": -5.61}, "static_screening_length_in_r²SCAN+rVV10_Å": 28.5, "formation_energy_eV_per_formula_unit": {"HSE06": -1.3, "r²SCAN+rVV10": -0.51, "rev-vdW-DF2": -0.38}}, "formation_energy_when_neutral_eV": {"caution": "Some of these results are doubtful; see the notes after them.", "from fcc Pd and solid Se (P3_121)": {"HSE06": 4.19, "r²SCAN+rVV10": 3.31, "rev-vdW-DF2": 2.95, "r²SCAN+rVV10 in the large cell": 3.28}, "Se-rich": {"HSE06": 2.89, "r²SCAN+rVV10": 2.8, "rev-vdW-DF2": 2.56}, "Pd-rich": {"HSE06": 3.54, "r²SCAN+rVV10": 3.05, "rev-vdW-DF2": 2.75}, "notes_on_the_results": {"caution": ["At the charge 0, r²SCAN+rVV10 has another shape or spin than HSE06, and rev-vdW-DF2 starts from that."]}}, "energy_to_part_it_into_its_two_neutral_defects_eV": {"HSE06": 1.11, "r²SCAN+rVV10": 0.99, "rev-vdW-DF2": 0.91}, "charge_with_the_Fermi_level_at_mid_gap": {"HSE06": "0 or -1", "screened hybrid": "0 or -1", "r²SCAN+rVV10": "0 or -1", "rev-vdW-DF2": "0"}, "charges_stable_within_the_gap": {"HSE06": [0, -1], "screened hybrid": [1, 0, -1, -2]}, "charge_transition_levels": [{"transition": "(+1/0)", "from_the_vacuum_eV": {"HSE06": -5.98, "screened hybrid": -5.97, "r²SCAN+rVV10": -5.87, "rev-vdW-DF2": -5.85, "r²SCAN+rVV10 with spin–orbit coupling": -5.86, "r²SCAN+rVV10 in the large cell": -5.86}, "above_the_valence_band_eV": {"HSE06": 0.0, "screened hybrid": 0.33, "r²SCAN+rVV10": -0.25, "rev-vdW-DF2": -0.26, "r²SCAN+rVV10 with spin–orbit coupling": -0.25, "r²SCAN+rVV10 in the large cell": -0.25}, "below_the_conduction_band_eV": {"HSE06": 2.21, "screened hybrid": 2.48, "r²SCAN+rVV10": 1.86, "rev-vdW-DF2": 1.65, "r²SCAN+rVV10 with spin–orbit coupling": 1.86, "r²SCAN+rVV10 in the large cell": 1.86}, "notes_on_the_results": {"caution": ["At the charge +1, r²SCAN+rVV10 has another shape or spin than HSE06, and rev-vdW-DF2 starts from that. At the charge 0, r²SCAN+rVV10 has another shape or spin than HSE06, and rev-vdW-DF2 starts from that."]}}, {"transition": "(0/-1)", "from_the_vacuum_eV": {"HSE06": -4.79, "screened hybrid": -4.81, "r²SCAN+rVV10": -4.72, "rev-vdW-DF2": -4.77, "r²SCAN+rVV10 with spin–orbit coupling": -4.72, "r²SCAN+rVV10 in the large cell": -4.72}, "above_the_valence_band_eV": {"HSE06": 1.18, "screened hybrid": 1.49, "r²SCAN+rVV10": 0.89, "rev-vdW-DF2": 0.83, "r²SCAN+rVV10 with spin–orbit coupling": 0.89, "r²SCAN+rVV10 in the large cell": 0.89}, "below_the_conduction_band_eV": {"HSE06": 1.03, "screened hybrid": 1.31, "r²SCAN+rVV10": 0.72, "rev-vdW-DF2": 0.57, "r²SCAN+rVV10 with spin–orbit coupling": 0.72, "r²SCAN+rVV10 in the large cell": 0.72}, "notes_on_the_results": {"caution": ["At the charge 0, r²SCAN+rVV10 has another shape or spin than HSE06, and rev-vdW-DF2 starts from that. At the charge -1, r²SCAN+rVV10 has another shape or spin than HSE06, and rev-vdW-DF2 starts from that."]}}, {"transition": "(-1/-2)", "caution": "Some of these results are doubtful; see the notes after them.", "from_the_vacuum_eV": {"HSE06": -3.61, "screened hybrid": -3.67, "r²SCAN+rVV10": -3.52, "rev-vdW-DF2": -3.6, "r²SCAN+rVV10 with spin–orbit coupling": -3.52, "r²SCAN+rVV10 in the large cell": -3.54}, "above_the_valence_band_eV": {"HSE06": 2.36, "screened hybrid": 2.62, "r²SCAN+rVV10": 2.09, "rev-vdW-DF2": 2.0, "r²SCAN+rVV10 with spin–orbit coupling": 2.08, "r²SCAN+rVV10 in the large cell": 2.07}, "below_the_conduction_band_eV": {"HSE06": -0.15, "screened hybrid": 0.18, "r²SCAN+rVV10": -0.48, "rev-vdW-DF2": -0.61, "r²SCAN+rVV10 with spin–orbit coupling": -0.48, "r²SCAN+rVV10 in the large cell": -0.46}, "notes_on_the_results": {"caution": ["At the charge -1, r²SCAN+rVV10 has another shape or spin than HSE06, and rev-vdW-DF2 starts from that."]}}], "agreement_of_the_methods": "HSE06, r²SCAN+rVV10 and rev-vdW-DF2 agree on the sign of the formation energy from the elements, and span 1.24 eV, or 30% of the largest. HSE06, screened hybrid, r²SCAN+rVV10 and rev-vdW-DF2 agree on its charge at mid-gap, though a level lies close to there. From the vacuum, the 4 functionals' (+1/0) levels span 0.13 eV, or 6% of HSE06's gap. From the vacuum, the 4 functionals' (0/-1) levels span 0.09 eV, or 4% of HSE06's gap. From the vacuum, the 4 functionals' (-1/-2) levels span 0.15 eV, or 7% of HSE06's gap.", "states": [{"charge": 1, "method": "HSE06", "net_spin_μB": 3, "structure": "A site of Se is empty, and around it Pd–Se is 2.82 Å, against 3.60 Å in the perfect sheet. A site of Pd is empty, and around it Se–Se is 3.24 and 3.34 Å, against 3.33 and 3.55 Å in the perfect sheet. The two sites are 2.44 Å apart. Of the host's atoms, these have drawn together: Pd–Se from 3.60 to 2.82 Å. The sheet bends by 0.3 Å across the cell.", "largest_moments_μB": ["Se 0.72", "Se 0.48", "Se 0.47", "Se 0.33", "Pd 0.14", "Se 0.12", "Pd 0.12"], "one_electron_levels_in_the_gap_eV": {"HSE06": ["1.52: up, empty, 55% on Se, 45% on Pd", "2.17: up, empty, 58% on Se, 42% on Pd", "0.11: down, filled, 78% on Se, 22% on Pd", "0.62: down, empty, 74% on Se, 26% on Pd", "0.70: down, empty, 81% on Se, 19% on Pd", "1.08: down, empty, 84% on Se, 16% on Pd", "1.57: down, empty, 55% on Se, 45% on Pd"], "r²SCAN+rVV10 with spin–orbit coupling": ["0.05 (×2): filled", "0.24: empty", "0.28: empty", "0.43: empty", "1.10: empty", "1.13: empty"]}, "charge_correction_eV": 0.63, "nearest_atoms": ["Se 0.50 2.36 0.08", "Se -1.70 -1.82 0.57", "Se 2.37 -0.46 -0.55", "Pd -2.29 1.94 0.07", "Se 0.95 -3.36 -0.76", "Pd 2.94 1.74 0.19", "Se -2.98 -0.35 -0.68", "Se -1.99 4.14 1.01", "Se 3.73 -1.85 0.73", "Pd 0.23 4.75 0.27", "Se -0.28 -4.74 0.68"], "next_states_found": [{"higher_by_eV": {"HSE06": 0.08}, "net_spin_μB": 1, "structure": "One Se lies 1.23 Å inwards and 0.38 Å sideways from a site of Se, with 1 Se at 2.32 Å and 1 Pd at 2.41 Å. One Se lies 1.46 Å inwards and 0.08 Å sideways from a site of Se, with 1 Se at 2.32 Å and 2 Pd at 2.39 and 2.41 Å. A site of Se is empty, and around it Pd–Se is 2.78 Å, against 3.60 Å in the perfect sheet. A site of Pd is empty, and around it Se–Se is 3.30 Å, against 3.55 Å in the perfect sheet. Of the host's atoms, these have drawn together: Pd–Se from 3.60 to 2.78 Å. The sheet bends by 0.6 Å across the cell."}, {"higher_by_eV": {"HSE06": 0.09}, "net_spin_μB": 3, "structure": "One Se lies 1.20 Å inwards and 0.40 Å sideways from a site of Se, with 1 Se at 2.33 Å and 1 Pd at 2.41 Å. One Se lies 1.48 Å inwards and 0.08 Å sideways from a site of Se, with 1 Se at 2.33 Å and 2 Pd at 2.40 and 2.43 Å. A site of Se is empty, and around it Pd–Se is 2.78 Å, against 3.60 Å in the perfect sheet. A site of Pd is empty, and around it Se–Se is 3.49 Å, against 3.55 Å in the perfect sheet. Of the host's atoms, these have drawn together: Pd–Se from 3.60 to 2.78 Å. The sheet bends by 0.6 Å across the cell."}]}, {"charge": 0, "method": "HSE06", "net_spin_μB": 2, "structure": "A site of Se is empty, and around it Pd–Se is 2.71 Å, against 3.60 Å in the perfect sheet. A site of Pd is empty, and around it Se–Se is 3.26 and 3.29 Å, against 3.33 and 3.55 Å in the perfect sheet. The two sites are 2.44 Å apart. Of the host's atoms, these have drawn together: Pd–Se from 3.60 to 2.71 Å. The sheet bends by 0.2 Å across the cell.", "largest_moments_μB": ["Se 0.53", "Se 0.46", "Se 0.26", "Se 0.12", "Pd 0.10", "Se 0.09"], "one_electron_levels_in_the_gap_eV": {"HSE06": ["0.08: up, filled, 81% on Se, 19% on Pd", "0.13: up, filled, 74% on Se, 26% on Pd", "1.88: up, empty, 55% on Se, 45% on Pd", "0.14: down, filled, 78% on Se, 22% on Pd", "0.19: down, filled, 74% on Se, 26% on Pd", "0.88: down, empty, 80% on Se, 20% on Pd", "1.15: down, empty, 83% on Se, 17% on Pd", "1.92: down, empty, 56% on Se, 44% on Pd"], "r²SCAN+rVV10 with spin–orbit coupling": ["0.10 (×2): filled", "0.16 (×2): filled", "0.47: empty", "0.54: empty", "1.33 (×2): empty"]}, "nearest_atoms": ["Se 0.46 2.38 -0.35", "Se 2.27 -0.40 -0.42", "Pd -2.20 1.94 0.01", "Se -1.67 -1.85 0.58", "Se 0.91 -3.38 -0.70", "Pd 2.89 1.77 0.23", "Se -2.92 -0.37 -0.68", "Se -1.85 4.09 0.95", "Se 3.67 -1.83 0.78", "Pd 0.26 4.79 0.11"], "next_states_found": [{"higher_by_eV": {"HSE06": 0.0}, "net_spin_μB": 0, "structure": "A site of Se is empty, and around it Pd–Se is 2.71 Å, against 3.60 Å in the perfect sheet. A site of Pd is empty, and around it Se–Se is 3.20 and 3.23 Å, against 3.33 and 3.55 Å in the perfect sheet. The two sites are 2.44 Å apart. Of the host's atoms, these have drawn together: Pd–Se from 3.60 to 2.71 Å. The sheet bends by 0.2 Å across the cell. Its moments are opposed (a broken-symmetry state), so this isn't a true gap between multiplets."}, {"higher_by_eV": {"HSE06": 0.04}, "net_spin_μB": 2, "structure": "One Se lies 1.03 Å inwards and 0.47 Å sideways from a site of Se, with 1 Se at 2.33 Å and 1 Pd at 2.36 Å. One Se lies 1.43 Å inwards and 0.15 Å sideways from a site of Se, with 1 Se at 2.33 Å and 2 Pd at 2.41 and 2.43 Å. A site of Se is empty, and around it Pd–Se is 2.77 Å, against 3.60 Å in the perfect sheet. A site of Pd is empty, and around it Se–Se is 3.29 Å, against 3.55 Å in the perfect sheet. Of the host's atoms, these have drawn together: Pd–Se from 3.60 to 2.77 Å. The sheet bends by 0.6 Å across the cell."}]}, {"charge": -1, "method": "HSE06", "net_spin_μB": 1, "structure": "A site of Se is empty, and around it Pd–Se is 2.72 Å, against 3.60 Å in the perfect sheet. A site of Pd is empty, and around it Se–Se is 3.08 and 3.21 Å, against 3.33 and 3.55 Å in the perfect sheet. The two sites are 2.44 Å apart. Of the host's atoms, these have drawn together: Pd–Se from 3.60 to 2.72 Å. The sheet bends by 0.2 Å across the cell.", "largest_moments_μB": ["Se 0.32", "Se 0.25", "Se 0.16"], "one_electron_levels_in_the_gap_eV": {"HSE06": ["0.30 (×2): up, filled, 75% on Se, 25% on Pd", "0.50: up, filled, 82% on Se, 18% on Pd", "2.01: up, empty, 55% on Se, 45% on Pd", "0.20: down, filled, 77% on Se, 23% on Pd", "0.32: down, filled, 72% on Se, 28% on Pd", "0.66: down, filled, 81% on Se, 19% on Pd", "1.30: down, empty, 83% on Se, 17% on Pd", "2.02: down, empty, 55% on Se, 45% on Pd"], "r²SCAN+rVV10 with spin–orbit coupling": ["0.04: filled", "0.15 (×2): filled", "0.22: filled", "0.27: filled", "0.42: filled", "0.47: filled", "0.72: empty", "1.44 (×2): empty"]}, "charge_correction_eV": 0.69, "nearest_atoms": ["Se 0.45 2.35 -0.37", "Se 2.33 -0.49 -0.48", "Pd -2.21 1.90 0.00", "Se 0.91 -3.21 -0.35", "Se -1.77 -1.87 0.80", "Pd 2.89 1.75 0.18", "Se -1.83 4.07 0.91", "Se -2.92 -0.43 -0.64", "Se 3.72 -1.77 0.91", "Pd 0.27 4.77 0.06"], "next_states_found": [{"higher_by_eV": {"HSE06": 0.04}, "net_spin_μB": 1, "structure": "One Se lies 1.27 Å inwards and 0.45 Å sideways from a site of Se, with 1 Se at 2.35 Å and 1 Pd at 2.38 Å. One Se lies 1.43 Å inwards and 0.17 Å sideways from a site of Se, with 1 Se at 2.35 Å and 2 Pd at 2.40 and 2.43 Å. A site of Se is empty, and around it Pd–Se is 2.69 Å, against 3.60 Å in the perfect sheet. A site of Pd is empty, and around it Se–Se is 3.21 Å, against 3.55 Å in the perfect sheet. Of the host's atoms, these have drawn together: Pd–Se from 3.60 to 2.69 Å. The sheet bends by 0.4 Å across the cell."}, {"higher_by_eV": {"HSE06": 0.06}, "net_spin_μB": 1, "structure": "A site of Se is empty, and around it Pd–Se is 2.92 Å, against 3.74 Å in the perfect sheet. A site of Pd is empty, and around it Se–Se is 3.20 and 3.26 Å, against 3.33 and 3.55 Å in the perfect sheet. The two sites are 2.44 Å apart. Of the host's atoms, these have drawn together: Pd–Se from 3.74 to 2.92 Å. The sheet bends by 0.2 Å across the cell."}]}, {"charge": -2, "method": "HSE06", "net_spin_μB": 0, "structure": "A site of Se is empty, and around it Pd–Se is 2.92 Å, against 3.74 Å in the perfect sheet. A site of Pd is empty, and around it Se–Se is 3.32 and 3.65 Å, against 3.33 and 3.55 Å in the perfect sheet. The two sites are 2.44 Å apart. Of the host's atoms, these have drawn together: Pd–Se from 3.74 to 2.92 Å. The sheet bends by 0.3 Å across the cell.", "one_electron_levels_in_the_gap_eV": {"HSE06": ["0.01: filled, 72% on Se, 28% on Pd", "0.40: filled, 73% on Se, 27% on Pd", "0.49: filled, 79% on Se, 21% on Pd", "0.64: filled, 81% on Se, 19% on Pd", "0.82: filled, 83% on Se, 17% on Pd", "2.03: empty, 55% on Se, 45% on Pd"], "r²SCAN+rVV10 with spin–orbit coupling": ["0.03 (×2): filled", "0.30 (×2): filled", "0.41 (×2): filled", "0.53 (×2): filled", "0.73 (×2): filled", "1.44 (×2): empty"]}, "charge_correction_eV": 2.7, "nearest_atoms": ["Se -2.27 0.54 -0.37", "Se 0.55 2.30 0.36", "Se 1.74 -1.60 -0.51", "Pd -1.84 -2.33 -0.06", "Se 3.59 1.06 -1.24", "Se 0.39 -3.07 0.73", "Pd -1.69 3.02 -0.06", "Se 4.58 -0.19 0.47", "Pd -4.62 0.28 0.26", "Se -4.08 -1.80 -0.73", "Se 1.73 3.86 -0.96"], "next_states_found": [{"higher_by_eV": {"HSE06": 0.05}, "net_spin_μB": 0, "structure": "A site of Se is empty, and around it Pd–Se is 2.77 Å, against 3.60 Å in the perfect sheet. A site of Pd is empty, and around it Se–Se is 3.15 and 3.36 Å, against 3.33 and 3.55 Å in the perfect sheet. The two sites are 2.44 Å apart. Of the host's atoms, these have drawn together: Pd–Se from 3.60 to 2.77 Å. The sheet bends by 0.4 Å across the cell."}]}], "lowest_neutral_shapes_of_the_search": [{"method": "r²SCAN+rVV10, roughly, in the small cell", "above_the_lowest_eV": 0.0, "net_spin_μB": 2, "structure": "One Se lies 1.02 Å inwards and 0.51 Å sideways from a site of Se, with 1 Se at 2.35 Å and 1 Pd at 2.37 Å. One Se lies 1.53 Å inwards and 0.16 Å sideways from a site of Se, with 1 Se at 2.35 Å and 2 Pd at 2.41 and 2.43 Å. A site of Se is empty, and around it Pd–Se is 2.73 Å, against 3.58 Å in the perfect sheet. A site of Pd is empty, and around it Se–Se is 3.34 Å, against 3.55 Å in the perfect sheet. Of the host's atoms, these have drawn together: Pd–Se from 3.58 to 2.73 Å. The sheet bends by 0.5 Å across the cell."}, {"method": "r²SCAN+rVV10, roughly, in the small cell", "above_the_lowest_eV": 0.01, "net_spin_μB": 0, "structure": "A site of Se is empty, and around it Pd–Se is 2.64 Å, against 3.58 Å in the perfect sheet. A site of Pd is empty, and around it Se–Se is 3.06 and 3.08 Å, against 3.34 and 3.55 Å in the perfect sheet. The two sites are 2.42 Å apart. Of the host's atoms, these have drawn together: Pd–Se from 3.58 to 2.64 Å. The sheet bends by 0.3 Å across the cell."}], "run_times": ["r²SCAN+rVV10 single point in our DFT code (48 atoms): 26 s on 4 vCPUs (AMD EPYC).", "r²SCAN+rVV10 rough relaxations of the search, up to eight in turn, in our DFT code, 23 runs (46 atoms): 67 to 1,991 s each on 4 vCPUs (AMD EPYC 9755).", "relaxations with a learned potential, and not DFT (46 atoms): 3 s on one shared H100.", "r²SCAN+rVV10 single point in our DFT code, 7 runs (70 to 72 atoms): 30 to 148 s each on 16 vCPUs (AMD EPYC, AMD EPYC 9755).", "r²SCAN+rVV10 relaxation in our DFT code, 22 runs (70 atoms): 134 to 679 s each on 16 vCPUs (AMD EPYC 9755, Intel Xeon 6975P-C).", "HSE06 single point in our DFT code (72 atoms): 16 s on one H200.", "HSE06 relaxation in our DFT code, 22 runs (70 atoms): 14 to 37 s each on one H100.", "HSE06 search for a lower electronic state in our DFT code, 11 runs (70 atoms): 26 to 79 s each on one H100.", "r²SCAN+rVV10 search for a lower electronic state in our DFT code, 10 runs (70 atoms): 209 to 1,008 s each on 16 vCPUs (AMD EPYC 9755, Intel Xeon 6975P-C).", "screened hybrid single point in our DFT code (72 atoms): 26 s on one H200.", "screened hybrid single point with a search for a lower electronic state in our DFT code, 5 runs (70 atoms): 41 to 77 s each on one H100.", "rev-vdW-DF2 single point in our DFT code (72 atoms): 23 s on 16 vCPUs (AMD EPYC).", "rev-vdW-DF2 relaxation with a search for a lower electronic state in our DFT code, 5 runs (70 atoms): 100 to 534 s each on 16 vCPUs (AMD EPYC 9755).", "r²SCAN+rVV10 spin–orbit single point in our DFT code (72 atoms): 11 s on one H200.", "r²SCAN+rVV10 spin–orbit single point with a search for a lower electronic state in our DFT code, 5 runs (70 atoms): 17 to 33 s each on one H100.", "r²SCAN+rVV10 single point in our DFT code (180 atoms): 16 s on one H200.", "r²SCAN+rVV10 relaxation in our DFT code, 5 runs (178 atoms): 28 to 65 s each on one H100."]}